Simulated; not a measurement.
{"formula": "AgScSnSe3", "space_group": "Cmcm", "property": "Bader charges", "method": {"name": "r²SCAN, with Bader's analysis of the density", "program": "our DFT code", "known_error": "In our tests on over 100 crystals, our DFT code's and VASP's mean charges of an element differed by 0.01 e in the median, and by about 0.3 e at most, in perchlorates, where our DFT code's match a calculation with all the electrons."}, "notes": ["A Bader charge is not an oxidation state: in a salt it's usually smaller, and in an alloy it also counts how the atoms share the space.", "Our own script averages the atoms' charges, and gives any maximum of the density on a bond between two like atoms of a non-metal or metalloid to those atoms.", "The values leave out spin–orbit coupling.", "The remaining notes are on the crystal's structure and ground state.", "r²SCAN puts Cu's and Ag's filled d levels too high, so such a compound's gap is typically 0.6 to 1.1 eV too narrow, and can close."], "caution": "The crystal's structure or ground state is in some doubt; see the notes after the results.", "values": {"mean_charges_e": {"Ag": 0.22, "Sc": 1.81, "Sn": 0.95, "Se": -1.0}, "mean_basin_volumes_Å3": {"Ag": 22.9, "Sc": 10.9, "Sn": 23.3, "Se": 31.2}}, "structure": {"cell": {"a": 3.925, "b": 14.35, "c": 10.698}, "sites": [["Ag", "4c", 0, 0.3345, 0.25], ["Sc", "4a", 0, 0, 0], ["Sn", "4c", 0, 0.6765, 0.25], ["Se", "4c", 0, 0.0422, 0.25], ["Se", "8f", 0, 0.371, 0.0195]], "relaxed_in": "r²SCAN", "starting_structure": "a calculated one from the Open Quantum Materials Database"}, "ground_state": {"method": "r²SCAN", "program": "our DFT code", "energy_above_hull_meV_per_atom": 50, "magnetic_order": "none"}, "notes_on_the_results": {"notes": ["The remaining notes are on the crystal's structure and ground state.", "The crystal's relaxation moved far from the starting structure."]}, "run_times": {"this_property": ["Our DFT code, r²SCAN single point with Bader charges (12 atoms, 144 k-points): 51 s on 4 vCPUs (Intel Xeon)."]}}